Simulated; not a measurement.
{"formula": "Er2BiO2", "space_group": "I4/mmm", "property": "plasma frequency and Fermi velocity", "method": {"name": "r²SCAN", "program": "Our DFT code and BoltzTraP2 26.3.1", "known_error": "In our tests on 28 metals, its plasma frequencies missed the measured ones by 13% in the median and were mostly too high, most of all in the magnets Fe and FeSn, at 1.7 and 2.6 times the measured."}, "notes": ["BoltzTraP2 interpolated the bands from 3562 irreducible k-points. The sums over the Fermi surface are at 300 K, without spin–orbit coupling. The plasma frequency is Drude's, unscreened. All electrons are taken to have one mean free path λ, which isn't calculated. Correlations that make electrons heavier are left out.", "The remaining notes are on the crystal's structure and ground state.", "Er is calculated as trivalent, with its 4f electrons held in the core, so their moment and levels are left out. Its PAW file is pslibrary's, regenerated with an added f projector that was set by agreement with VASP.", "The ground state's values with spin–orbit coupling are our DFT code's without it, plus the changes that VASP finds in r²SCAN, since our DFT code can't add it with our PAW files that hold 4f electrons in the core."], "structure": {"cell": {"a": 3.821, "c": 13.333}, "sites": [["Er", "4e", 0, 0, 0.3311], ["Bi", "2a", 0, 0, 0], ["O", "4d", 0, 0.5, 0.25]], "relaxed_in": "r²SCAN", "starting_structure": "a calculated one from the Materials Project"}, "values": {"plasma_frequency_eV": 4.94, "rms_fermi_velocity_1e5_m_per_s": 12.8, "resistivity_times_mean_free_path_1e-16_ohm_m2": 25.7, "lowest_plasma_frequency_eV": 0.28, "highest_plasma_frequency_eV": 6.05, "resistivity_times_mean_free_path_along_best_axis_1e-16_ohm_m2": 17.2, "resistivity_times_mean_free_path_along_worst_axis_1e-16_ohm_m2": null}, "ground_state": {"method": "r²SCAN", "program": "our DFT code", "energy_above_hull_meV_per_atom": 0, "magnetic_order_without_4f_moments": "none"}, "notes_on_the_results": {"notes": ["The plasma frequency is 6.05 eV in the ab plane and 0.28 along c, with a root mean square of 4.94.", "The resistivity times λ is 17.2 × 10⁻¹⁶ Ω m² in the ab plane and 7400 along c, with a harmonic mean of 25.7. A product of over 999 isn't given as a value, since it is only rough, and the k-mesh's noise can make it far too low."]}, "run_times": {"this_property": ["Our DFT code, r²SCAN single point with band energies, 6 runs (5 atoms, 512 k-points): from 8 s (bands at 87 k-points) to 18 s (bands at 320 k-points) on 4 vCPUs (AMD EPYC), summing to 82 s.", "Our DFT code, r²SCAN single point with band energies, 4 runs (5 atoms, 512 k-points): from 10 s (bands at 525 k-points) to 15 s (bands at 1,781 k-points) on 16 vCPUs (AMD EPYC), summing to 50 s.", "BoltzTraP2, band interpolation and Boltzmann transport, 4 runs (5 atoms, 2 bands): from 5 s (87 irreducible k-points) to 16 s (1,368 irreducible k-points) on 4 vCPUs (Intel Xeon), summing to 33 s.", "BoltzTraP2, band interpolation and Boltzmann transport (5 atoms, 2 bands, 3,562 irreducible k-points): 67 s on 32 vCPUs (AMD EPYC).", "Together these used 57 vCPU-minutes."]}}